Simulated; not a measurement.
{"formula": "TiRuC", "space_group": "P-62m", "property": "relaxed structure and formation energy", "method": {"name": "r²SCAN", "program": "dft", "known_error": "On alloys and other crystals with few anions or none in our tests, it missed measured formation enthalpies by 0.05 eV per atom and volumes by 1.5% on average. Its competing phases and elements may have used any of our builds. Put on one zero, their energies agreed within 0.13 meV per atom in nine of ten, but about one magnetic run in fifty ended in another state."}, "notes": ["A learned potential took the relaxation's first steps, and DFT finished it. No distortion of lower symmetry was looked for, except any that an order of spins or orbitals brings, so the crystal may be unstable against one.", "The hull is built from a list of measured and predicted phases of these elements, in the same method. Most of those were relaxed by a learned potential and then loosely by DFT, which in a few left the potential's cell as it was.", "In our tests the cohesive energies of 22 transition metals missed by 0.4 eV per atom on average, and a compound carries its elements' errors in proportion.", "The states at the Fermi level are averaged over about 0.1 eV.", "A label such as C1 counts that element's sites, in the structure's order.", "The formation energy is relative to ω-Ti (lower in r²SCAN than its usual form), hcp Ru and graphite.", "Our list of phases has no other structure of this formula, so none was compared."], "caution": "Some of these results are doubtful; see the notes after them.", "structure": {"cell": {"a": 6.038, "c": 3.13}, "sites": [["Ti", "3f", 0.4131, 0, 0], ["Ru", "3g", 0.7523, 0, 0.5], ["C", "1a", 0, 0, 0], ["C", "2d", "1/3", "2/3", 0.5]], "relaxed_in": "r²SCAN", "before_relaxation": {"source": "a guess, made by putting other elements into a known structure and scaling its cell", "space_group": "P-62m", "cell": {"a": 5.792, "c": 3.182}, "sites": [["Ti", "3f", 0.42, 0, 0], ["Ru", "3g", 0.752, 0, 0.5], ["C", "1a", 0, 0, 0], ["C", "2d", "1/3", "2/3", 0.5]]}}, "values": {"formation_energy_eV_per_atom": -0.326, "energy_above_hull_meV_per_atom": 328, "cohesive_energy_eV_per_atom": 6.52, "band_gap_eV": 0.0, "states_at_fermi_level_per_eV_per_atom": 0.6, "unenhanced_sommerfeld_coefficient_mJ_per_K2_per_mol_of_atoms": 1.41, "density_g_per_cm3": 8.11, "volume_Å3_per_atom": 10.98, "magnetic_order": "ferromagnetic", "kind_of_order_is_decided_in_this_method": false, "net_moment_μB_per_formula_unit": 0.08, "dimensions_of_bonding": 3, "is_polar": false, "nearest_neighbours_Å": {"Ru–C": 2.16, "Ti–C": 2.4}, "neighbours": {"Ti": "5 C (4 at 2.40 and 1 at 2.49 Å), 6 Ru (2 at 2.58 and 4 at 2.68 Å) and 6 Ti (2 at 3.13 and 4 at 3.15 Å)", "Ru": "4 C (2 at 2.16 and 2 at 2.31 Å), 6 Ti (2 at 2.58 and 4 at 2.68 Å) and 4 Ru (2 at 2.59 and 2 at 3.13 Å) [RuC₄ tetrahedron, angles 93 to 117°]", "C1": "6 Ru at 2.16 Å and 3 Ti at 2.49 Å [CRu₆Ti₃ tricapped trigonal prism]", "C2": "3 Ru at 2.31 Å and 6 Ti at 2.40 Å"}, "lowest_mixture_of_other_formulas": [{"formula": "TiC", "space_group": "Fm-3m", "share_of_atoms": 0.667, "formation_energy_eV_per_atom": -0.98, "structure_is_from": "the Materials Project"}, {"formula": "Ru", "share_of_atoms": 0.333}], "energy_above_that_mixture_meV_per_atom": 328}, "notes_on_the_results": {"notes": ["Through its 5 C, Ti shares edges with 6 Ti and 6 Ru, and corners with 10 Ti (Ti–C–Ti 120 to 135°) and 6 Ru. Through its 4 C, Ru shares edges with 6 Ti and 2 Ru, and corners with 6 Ti and 10 Ru (Ru–C–Ru 93 to 140°).", "The magnetic order is undecided, since the lowest states are too close to rank with confidence. DFT often gives a metal weak moments that the real one lacks, so this one's may not be real."]}, "run_times": {"relaxation_and_ground_state": ["The learned potential PET-MAD, first guess at the structure, which DFT may not use (9 atoms): 8 s on 4 vCPUs (AMD EPYC).", "r²SCAN single point, 10 runs: from 7 s (9 atoms, 396 k-points, spin-polarised, light settings) to 36 s (9 atoms, 1,024 k-points, spin-polarised) on 4 vCPUs (AMD EPYC), summing to 2.8 min.", "r²SCAN single point, 3 runs (18 atoms, spin-polarised, light settings): from 16 s (198 k-points) to 18 s (216 k-points) on 16 vCPUs (AMD EPYC), summing to 51 s.", "r²SCAN relaxation, 6 runs (9 atoms): from 10 s (1,024 k-points, 5 steps) to 25 s (432 k-points, spin-polarised, 7 steps) on 16 vCPUs (AMD EPYC), summing to 98 s.", "r²SCAN single point with band energies (9 atoms, 1,024 k-points, bands at 200 k-points, spin-polarised): 19 s on 16 vCPUs (AMD EPYC).", "Together these used 56 vCPU-minutes."]}}